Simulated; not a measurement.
{"formula": "GdMoO4Cl", "space_group": "C2/m", "property": "surface energy and band edges", "of": {"face": "(1 0 0)", "termination": "O, with Cl at 0.50 Å and Mo at 1.75 Å beneath it as cut"}, "method": {"name": "r²SCAN on a slab, with HSE06 for the band edges that are marked so", "program": "dft", "known_error": "Magnets with a gap are untested, and on ten faces of other crystals ionisation energies were on average 0.8 eV too low in r²SCAN and 0.4 eV off in HSE06, and up to 1.7 and 1.1 too low."}, "notes": ["The slab was started in the crystal's magnetic order, and no other was tried at the face.", "The band edges are the crystal's own, and leave out the face's states in the gap.", "The moments are sizes, for each element's outermost atoms, however deep those lie. Each is within a sphere whose radius is about 0.4 of its atom's shortest bond, so a change in that bond at the face changes the value by that alone.", "The cut isn't flat, but goes round some atoms.", "The cut breaks 4.0 Gd–Cl (2.78 Å) and 4.0 Gd–O (2.35 Å) bonds per nm², for the two new faces together.", "The slab's atoms weren't shaken in DFT, so any distortion that orders the orbitals at the face may have been missed. In our tests with a U on six faces whose ions have a choice of orbitals, shaking lowered two surface energies, by 12 and 23%.", "The slab is bare and stoichiometric. A learned potential (PET-OMat, with Tb for Gd) chose its cut and starting positions, from which r²SCAN relaxed it, with its middle held. A reconstruction may have been missed.", "The remaining notes are on the crystal's structure and ground state.", "In a wide-gap oxide of Ti, V, Nb, Ta, Mo or W, the gap in r²SCAN is typically 0 to 15% below the measured edge of absorption, by our tests.", "r²SCAN can choose the wrong magnetic order, or give one to a crystal that really has none."], "caution": "The crystal's structure or ground state is in some doubt; see the notes after the results.", "values": {"surface_energy_J_per_m2": 0.5, "ionisation_energy_eV": 9.03, "electron_affinity_eV": 5.97, "ionisation_energy_hse06_eV": 9.65, "electron_affinity_hse06_eV": 5.73, "gap_at_face_eV": 2.43, "filled_surface_states_above_valence_top_eV": 0.64, "tensile_surface_stress_averaged_over_directions_N_per_m": 1.0, "outer_atoms_move_out_from_slab_middle_A": {"O": -0.08}, "moment_within_spheres_of_topmost_atoms_μB": {"Gd": 6.88}, "their_moment_within_spheres_in_the_crystal_μB": {"Gd": 6.88}}, "structure": {"cell": {"a": 10.321, "b": 7.327, "c": 6.891, "beta": 107.05}, "sites": [["Gd", "4i", 0.2225, 0, 0.113], ["Mo", "4i", 0.3627, 0, 0.7324], ["O", "4i", 0.2951, 0, 0.4693], ["O", "4i", 0.4602, 0, 0.203], ["O", "8j", 0.1978, 0.3124, 0.1526], ["Cl", "4i", 0.0105, 0, 0.7632]], "relaxed_in": "r²SCAN", "starting_structure": "a calculated one from the Materials Project", "slab": {"atoms": 70, "thickness_A": 24.7, "surface_cell": {"a": 6.89, "b": 7.33, "gamma": 90.0}}}, "ground_state": {"method": "r²SCAN", "program": "dft", "energy_above_hull_meV_per_atom": 0, "magnetic_order": "antiferromagnetic", "kind_of_order_is_decided_in_this_method": false}, "notes_on_the_results": {"notes": ["The remaining notes are on the crystal's structure and ground state.", "The magnetic order is undecided, since the lowest states are too close to rank with confidence.", "The gap depends on the order: in r²SCAN and on the same k-points, another state, with a net moment of 7.0 μB per formula unit, has a gap that is 0.07 eV narrower."]}, "run_times": {"this_property": ["The learned potential PET-OMat, first guess at the structure, which DFT may not use (14 atoms): 11 s on 4 vCPUs (AMD EPYC).", "The learned potential PET-OMat, screening and relaxations of candidate slabs, 3 runs (at most 96 atoms): from 2.2 min (1 face) to 9.4 min (13 faces) on 16 vCPUs (AMD EPYC), summing to 14 min.", "r²SCAN relaxation in a fixed cell, 8 runs (9 k-points, spin-polarised, cell with vacuum): from 39 s (28 atoms, 6 steps) to 2.5 min (70 atoms, 9 steps) on 16 vCPUs (AMD EPYC), summing to 9.3 min.", "r²SCAN single point, 10 runs (spin-polarised, cell with vacuum): from 19 s (28 atoms, 4 k-points) to 62 s (70 atoms, 9 k-points) on 16 vCPUs (AMD EPYC), summing to 6.0 min.", "r²SCAN single point, 5 runs (spin-polarised): from 24 s (14 atoms, 4×4×4 k-mesh) to 42 s (14 atoms, 60 k-points) on 4 vCPUs (AMD EPYC), summing to 2.8 min.", "r²SCAN single point with band energies, 4 runs (spin-polarised, cell with vacuum): from 64 s (42 atoms, 16 k-points, bands at 13 k-points) to 2.5 min (70 atoms, 9 k-points, bands at 16 k-points) on 16 vCPUs (AMD EPYC), summing to 6.6 min.", "r²SCAN single point with band energies, 2 runs (14 atoms, bands at 1 k-point, spin-polarised): 13 s (3×3×3 k-mesh) and 14 s (30 k-points) on 4 vCPUs (AMD EPYC).", "HSE06 single point with band energies (14 atoms, 3×3×3 k-mesh, bands at 5 k-points, spin-polarised): 41 s on 16 vCPUs (AMD EPYC).", "HSE06 single point, 4 runs (4 k-points, spin-polarised, cell with vacuum): from 48 s (28 atoms) to 77 s (42 atoms) on 16 vCPUs (AMD EPYC), summing to 4.4 min.", "Together these used 11 vCPU-hours.", "These runs were for 4 cuts of its faces together."]}}